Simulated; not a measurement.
{"formula": "Rb14Ba2O9", "space_group": "P-3", "property": "Bader charges", "method": {"name": "r²SCAN+rVV10, with Bader's analysis of the density", "program": "our DFT code", "known_error": "In our tests on over 100 crystals, our DFT code's and VASP's mean charges of an element differed by 0.01 e in the median, and by about 0.3 e at most, in perchlorates, where our DFT code's match a calculation with all the electrons."}, "notes": ["A Bader charge is not an oxidation state: in a salt it's usually smaller, and in an alloy it also counts how the atoms share the space.", "Our own script averages the atoms' charges, and gives any maximum of the density on a bond between two like atoms of a non-metal or metalloid to those atoms.", "The remaining notes are on the crystal's structure and ground state.", "The gap in r²SCAN+rVV10 is typically 20 to 30% too narrow, by our tests."], "structure": {"cell": {"a": 8.113, "c": 11.321}, "sites": [["Rb", "2c", 0, 0, 0.257], ["Rb", "6g", 0.0461, 0.3599, 0.0918], ["Rb", "6g", 0.075, 0.694, 0.4105], ["Ba", "2d", "1/3", "2/3", 0.7387], ["O", "1a", 0, 0, 0], ["O", "2d", "1/3", "2/3", 0.9645], ["O", "6g", 0.0611, 0.7067, 0.6595]], "relaxed_in": "r²SCAN+rVV10", "starting_structure": "a calculated one from the Alexandria database"}, "values": {"mean_charges_e": {"Rb": 0.76, "Ba": 1.37, "O": -1.49}, "mean_basin_volumes_Å3": {"Rb": 27.6, "Ba": 28.4, "O": 21.5}}, "ground_state": {"method": "r²SCAN+rVV10", "program": "our DFT code", "energy_above_hull_meV_per_atom": 9, "magnetic_order": "none"}, "run_times": {"this_property": ["Our DFT code, r²SCAN+rVV10 single point with Bader charges (25 atoms, 72 k-points): 34 s on 16 vCPUs (Intel Xeon)."]}}